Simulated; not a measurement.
{"formula": "Ac3Mg2TaO9", "space_group": "P-3m1", "property": "spin–orbit splittings at the band edges", "method": {"name": "r²SCAN with spin–orbit coupling", "program": "dft", "known_error": "In our tests on 11 semiconductors with no atom heavier than tellurium, r²SCAN's split-off energies were typically 5% under the measured ones (in Carrier and Wei, arXiv:cond-mat/0403409), while its gaps are usually too narrow, and its spin splittings have had only one test against measurement (Sakano et al., arXiv:1205.3005)."}, "notes": ["The bands, and so the gap, were made self-consistent with spin–orbit coupling, with no atom moved.", "The crystal has an inversion, which with time reversal keeps every level twofold, so no band's spins are split.", "The remaining notes are on the crystal's structure and ground state.", "In a wide-gap oxide of Ti, V, Nb, Ta, Mo or W, the gap in r²SCAN is typically 0 to 15% below the measured edge of absorption, by our tests.", "With spin–orbit coupling a gap in r²SCAN is usually too narrow, so it needn't be nearer the real one than the gap without."], "structure": {"cell": {"a": 5.684, "c": 7.001}, "sites": [["Mg", "2d", "1/3", "2/3", 0.1691], ["Ac", "1a", 0, 0, 0], ["Ac", "2d", "1/3", "2/3", 0.7083], ["Ta", "1b", 0, 0, 0.5], ["O", "3e", 0.5, 0, 0], ["O", "6i", 0.1621, 0.8379, 0.3344]], "relaxed_in": "r²SCAN", "starting_structure": "a calculated one from the Alexandria database"}, "values": {"r²SCAN_gap_without_the_coupling_eV": 3.98, "r²SCAN_gap_with_the_coupling_eV": 3.86, "valence_top_at": "Γ", "conduction_bottom_at": "Γ", "valence_spin_splitting_meV": 0, "valence_spin_splitting_coefficient_α_eV_Å": 0, "conduction_spin_splitting_meV": 0, "conduction_spin_splitting_coefficient_α_eV_Å": 0}, "ground_state": {"method": "r²SCAN", "program": "dft", "energy_above_hull_meV_per_atom": 0, "magnetic_order": "none"}, "notes_on_the_results": {"notes": ["Without the coupling, neither edge is a threefold level that lies clear of the other bands, so no split-off energy is given."]}, "run_times": {"this_property": ["r²SCAN+SOC single point with band energies (15 atoms, 4×4×4 k-mesh, with a search for the band edges over many further k-points): 6.6 min on 16 vCPUs (Intel Xeon)."]}}